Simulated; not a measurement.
{"title": "H₂O breaking the Si–O back bond of (*O)₃Si(SH), on α-cristobalite SiO₂(101) with 4.9 single silanols per nm²", "sort": "cleavage of a back bond", "process": "chemical etching, by neutral molecules or atoms in a vacuum, with no ions, light or solvent", "equation": "(*O)₃Si(SH) + H₂O(g) → (*O)₂Si(OH)(SH) + *OH", "notation": "A star marks an atom that is bound to the rest of the solid, a dot a dangling bond, and (g) one molecule or atom in the gas.", "surface": "α-cristobalite SiO₂(101) with 4.9 single silanols per nm². On the reacting Si atom, SH took the place of OH.", "molecules": ["H₂O, water"], "series": [{"series": "A molecule breaks one of a surface atom's bonds (the proton's relay: none; the surface: α-cristobalite SiO₂(101) with 4.9 single silanols per nm²; the site: 1; the bond: to *O (a back bond); the atom's end groups: (SH); the atom's bonds to the solid: 3)", "what_changes": "the etchant", "here": "H₂O"}, {"series": "A molecule breaks one of a surface atom's bonds (the etchant: H₂O; the proton's relay: none; the surface: α-cristobalite SiO₂(101) with 4.9 single silanols per nm²; the site: 1; the bond: to *O (a back bond); the atom's bonds to the solid: 3)", "what_changes": "the atom's end groups", "here": "(SH)"}, {"series": "A molecule breaks one of a surface atom's bonds (the etchant: H₂O; the proton's relay: none; the atom's end groups: (SH); the atom's bonds to the solid: 3; the kind of bond: one to the solid)", "what_changes": "the surface and its site, and where an atom has unlike bonds the one that breaks", "here": "α-cristobalite SiO₂(101) with 4.9 single silanols per nm²; site 1; (*O)₃Si(SH); bond to *O (a back bond)"}], "method": {"slab": "The slab was cut from the bulk crystal, with two sheets of tetrahedra. Its lowest layers are held at the bulk's places, and their cut bonds are capped with H. Its top was annealed with the learned potential PET-MAD-S 1.6, and r²SCAN+rVV10 then chose among several forms. For this record DFT relaxed all but the 40 held atoms of the slab's 112 (Si₃₂H₁₆SO₆₃), in a periodic cell of 12.86 by 12.86 Å at 99° (1.63 nm²) that is 25 Å high. The cell's sides and the held atoms' places were set beforehand, with our DFT code, another plane-wave PAW code.", "dft": "Plane-wave PAW DFT in VASP 6.6.1, with a cutoff of 500 eV, the Γ point alone, Gaussian smearing of 0.01 eV and a dipole correction. Each gas is one molecule in a box, at the same cutoff. The PAW datasets are VASP's H_GW, O_GW_new, S_h and Si, whose projectors are applied in real space on slabs. Structures were converged on r²SCAN+rVV10's own forces, to 0.03 eV/Å unless a doubt says otherwise, by our optimiser, in which a learned potential only chooses the next point. Each energy is then a single point from a fresh start, with its total moment held at a whole number. Where a closed shell on a slab had orbitals that polarise easily, or a narrow gap, a start with opposed moments was tried too, and a triplet if that won, if the gap was narrow or, in r²SCAN+rVV10, if one atom had filled and empty levels close together. A molecule with a small gap was tried at other total moments. Other methods began from r²SCAN+rVV10's moments, and on a slab kept an open shell's total. The lowest state is given, and that search can miss a lower one. The values in HSE06-D3(BJ), rev-vdW-DF2 and RPBE are such single points on r²SCAN+rVV10's structures, and not those methods' own minima or saddles. RPBE has no dispersion term, so can put a state that dispersion binds, as it does a large adsorbed molecule, far too high. Short launches in RPBE start each run, seed its spins, and print the charges of r²SCAN+rVV10's orbitals, which they then hold still. Their energies and forces, of which VASP can warn, aren't used. HSE06's exact exchange is on VASP's coarser grid (PRECFOCK = Fast), which by an estimate puts about 1% of such cases off by 0.02 to 0.05 eV, or over 10% of a small value.", "search": "Paths were searched with the potential PET-MAD (PET-MAD-S 1.6, learned from r²SCAN without spin), with D3(BJ) added. From 3 choices of reacting atoms it relaxed 177 poses with the bonds half made, tried to climb from 27 of them to saddles, and drove the bonds from 16 other starts, and found 41 paths, repeats included. 7 of the lowest paths were then tried in DFT. The record gives one that runs downhill from the gas if there is one, and otherwise the lowest, preferring those without side reactions. Each saddle has a negative curvature in DFT, and was followed down on both sides. A lower path, or another reaction altogether, may exist. Any barrier between the gas and the path's start wasn't searched for in DFT. Beside those counts, a second search from 35 new starts, with another learned potential, offered DFT two further paths. The lowest product was also sought by a second search, from new starts. DFT also relaxed an adsorbed form that an earlier search had met on this surface, for this step or another. That gave the adsorbed complex.", "clusters": "A value “on a cluster” is the slab's in HSE06-D3(BJ), plus the named method's less HSE06-D3(BJ)'s on H8O4SSi2, which is cut from each structure around the reacting atoms, with H on its 5 cut bonds. A gas is its own cluster. Those runs are PySCF's, all-electron and scalar-relativistic (X2C), with density fitting and no counterpoise correction. The functionals are in x2c-TZVPPall with added diffuse functions, and the VV10 and rVV10 terms are evaluated on densities that were converged without them. CCSD(T) is on restricted Hartree–Fock orbitals in x2c-TZVPPall, with a frozen core, and without the empty natural orbitals that MP2 and HSE06 hardly fill. MP2 adds those orbitals and the step to x2c-QZVPPall with diffuse functions, without extrapolating. Whatever the cluster leaves out, such as most of a molecule's binding by dispersion, stays the hybrid's. As a test of the cut, the change from r²SCAN+rVV10 to HSE06-D3(BJ) in the barrier differs by 0.01 eV between cluster and slab, or 1% of that value. In six steps of deposition, ωB97M-V's values on a cluster lay a mean 0.07 eV (6%) from its values on the whole slab in our DFT code, mostly binding more, and 0.19 eV (25%) for one adsorption.", "zero_point_terms": "They are harmonic, from the vibrations of 10 atoms at and around the reacting bonds, with all the others held. DFT's are from central differences of 0.03 Å, which soften the turning of an X–H, so that a free H₂'s or HF's reads up to about 200i cm⁻¹. "}, "known_errors": ["Where 17 saddles from the same search were set against experiments, mostly for small molecules on silicon and metals, r²SCAN+rVV10's energy from the gas was off by 0.38 eV on average (70% of their mean size), and too low in 16. Against seven measured activation energies of eliminations from silanes, halodisilanes and germanes in the gas, r²SCAN+rVV10 with zero-point terms was off by 0.18 eV on average (8%), and missed our mark on the changes between like reactions (0.28 eV off, or about 100% of their mean size). On those molecules ωB97M-V (7%) and CCSD(T) (5%) met our marks. The highest step of one atom's removal didn't predict the measured activation energies of eight whole etches of Si and SiO₂, and missed our mark. Three of those, all by halogens or their atoms, had a stage for which no path to a stable product was found, and the other five were off by 0.8 eV on average (about 80%). These checks, and any counts of repeated searches, are from calculations in our DFT code, another code. The quickest 26 of 28 steps that were searched afresh in both codes had the same sort of outcome, though in one a search found only a part of the path. Their r²SCAN+rVV10 barriers and other energies differed by a mean 0.018 eV (under 2%), and by at most 0.05 eV but for two reaction energies (0.13 and 0.28 eV), whose searches probably found different products. The other 2 weren't compared.", "In a random 44 steps with a whole barrier, a harder search from another seed moved that by a mean 0.04 eV (3%), and lowered no highest saddle by over 0.05 eV, but in two it found only a barrier 0.3 or 0.5 eV (5 or 48%) higher. Of eight with a partial or stray path, it lowered one by 1.05 eV (75% of those barriers' mean). Of 11 with no barrier, it gave a saddle in one. ", "Energies are electronic ones, extrapolated to no smearing, with no zero-point, thermal or entropy terms and no spin–orbit coupling. They hold for this slab and coverage, and the slab's size wasn't varied for this case."], "reacting_bonds": {"mechanism_searched": "The reacting Si atom gains OH, and the O atom from which it parts gains H.", "site_and_mechanism": "directly", "bonds_to_form": ["Si81–O113", "O85–H114"], "bonds_to_break": ["O113–H114", "Si81–O85"]}, "outcome": "One saddle was found on the path.", "values": [{"quantity": "barrier", "definition": "The energy of the saddle less that of the adsorbed complex. The path itself starts 0.27 eV above the latter, and no barrier between those two was calculated.", "eV": {"r²SCAN+rVV10": 1.94, "CCSD(T) on a cluster": 2.14, "HSE06-D3(BJ)": 2.02, "rev-vdW-DF2": 1.87, "RPBE": 2.08, "ωB97M-V on a cluster": 2.05}, "agreement": "The slab's 3 methods with dispersion span 0.15 eV, or 8% of r²SCAN+rVV10's value.", "zero_point_term_to_add_eV": {"r²SCAN+rVV10": -0.06}}, {"quantity": "saddle's energy from the gas", "definition": "The energy of the saddle less that of the reactants apart. It's negative where the saddle lies below the gas's level.", "eV": {"r²SCAN+rVV10": 1.18, "CCSD(T) on a cluster": 1.42, "HSE06-D3(BJ)": 1.29, "rev-vdW-DF2": 1.18, "RPBE": 1.67, "ωB97M-V on a cluster": 1.32}, "agreement": "The slab's 3 methods with dispersion agree on the sign, and span 0.11 eV, or 9% of r²SCAN+rVV10's value. RPBE, without dispersion, has the same sign as r²SCAN+rVV10.", "zero_point_term_to_add_eV": {"r²SCAN+rVV10": 0.04}}, {"quantity": "reverse barrier", "definition": "The energy of the saddle less that of the path's end.", "eV": {"r²SCAN+rVV10": 0.36, "CCSD(T) on a cluster": 0.4, "HSE06-D3(BJ)": 0.36, "rev-vdW-DF2": 0.25, "RPBE": 0.02, "ωB97M-V on a cluster": 0.35}, "agreement": "The slab's 3 methods with dispersion span 0.11 eV, or 31% of r²SCAN+rVV10's value.", "zero_point_term_to_add_eV": {"r²SCAN+rVV10": -0.06}}, {"quantity": "adsorption energy", "definition": "The energy of the adsorbed complex less that of the reactants apart. It's negative where the gas binds, before it reacts. Only places near the reacting sites were searched.", "eV": {"r²SCAN+rVV10": -0.75, "CCSD(T) on a cluster": -0.72, "HSE06-D3(BJ)": -0.73, "rev-vdW-DF2": -0.69, "RPBE": -0.41, "ωB97M-V on a cluster": -0.72}, "agreement": "The slab's 3 methods with dispersion agree on the sign, and span 0.06 eV, or 8% of r²SCAN+rVV10's value. RPBE, without dispersion, has the same sign as r²SCAN+rVV10.", "zero_point_term_to_add_eV": {"r²SCAN+rVV10": 0.11}}, {"quantity": "reaction energy", "definition": "The energy of the path's end less that of the reactants apart. It's negative where the step releases energy. The product is the minimum in which this path ends, and may not be the lowest.", "eV": {"r²SCAN+rVV10": 0.82, "CCSD(T) on a cluster": 1.02, "HSE06-D3(BJ)": 0.93, "rev-vdW-DF2": 0.93, "RPBE": 1.65, "ωB97M-V on a cluster": 0.98}, "agreement": "The slab's 3 methods with dispersion agree on the sign, and span 0.11 eV, or 13% of r²SCAN+rVV10's value. RPBE, without dispersion, has the same sign as r²SCAN+rVV10.", "zero_point_term_to_add_eV": {"r²SCAN+rVV10": 0.1}}, {"quantity": "reaction energy to the lowest product found", "definition": "The same equation's energy, to the lowest product of a separate search over sites and conformers, which a learned potential proposed and DFT relaxed. No path to that product was calculated. This case's series take this value. Its route or site: directly. In it O57 is bonded to H114 and Si53; Si81 is bonded to O78, O85, O113 and S111; O113 is bonded to H115 and Si81; H114 is bonded to O57.", "eV": {"r²SCAN+rVV10": -0.17, "HSE06-D3(BJ)": -0.06, "rev-vdW-DF2": -0.08, "RPBE": 0.27}, "agreement": "The slab's 3 methods with dispersion agree on the sign, and span 0.11 eV, or 65% of r²SCAN+rVV10's value. RPBE, without dispersion, has the opposite sign to r²SCAN+rVV10."}], "rate_constants": {"about": "log₁₀ of rates in s⁻¹ over one saddle at one site, by harmonic transition-state theory. Each takes its method's energies, and r²SCAN+rVV10's quantum vibrations of the atoms that the zero-point terms cover, with those under 50 cm⁻¹ raised to that. The spread is that of the methods with dispersion. It isn't the whole error, since tunnelling, other paths, anharmonic motion and the other atoms' entropy are left out. None is given where a barrier is too low for the theory, or from a molecule that the method binds by under 3kT. They haven't been checked against measurements, and aren't rates of growth or etching.", "tables": [{"of": "From the gas over the saddle. It's for a free site and an ideal gas at 1 Torr, and holds while adsorbed molecules mostly desorb again. None is given where they would mostly fill the site.", "rates": [{"celsius": 25, "log10_per_second": {"r²SCAN+rVV10": null, "CCSD(T) on a cluster": null, "HSE06-D3(BJ)": null, "rev-vdW-DF2": -18.5, "RPBE": -26.8, "ωB97M-V on a cluster": null}}, {"celsius": 250, "log10_per_second": {"r²SCAN+rVV10": -10.0, "CCSD(T) on a cluster": -12.2, "HSE06-D3(BJ)": -11.0, "rev-vdW-DF2": -9.9, "RPBE": -14.6, "ωB97M-V on a cluster": -11.4}, "spread_in_decades": 2.3}, {"celsius": 600, "log10_per_second": {"r²SCAN+rVV10": -5.2, "CCSD(T) on a cluster": -6.6, "HSE06-D3(BJ)": -5.9, "rev-vdW-DF2": -5.2, "RPBE": -8.0, "ωB97M-V on a cluster": -6.1}, "spread_in_decades": 1.4}]}, {"of": "From the adsorbed complex over the saddle. The molecule can desorb instead, so this doesn't rank gases by how readily they react.", "rates": [{"celsius": 25, "log10_per_second": {"r²SCAN+rVV10": -19.5, "CCSD(T) on a cluster": -22.8, "HSE06-D3(BJ)": -20.9, "rev-vdW-DF2": -18.4, "RPBE": -21.9, "ωB97M-V on a cluster": -21.4}, "spread_in_decades": 4.4}, {"celsius": 250, "log10_per_second": {"r²SCAN+rVV10": -5.9, "CCSD(T) on a cluster": -7.8, "HSE06-D3(BJ)": -6.7, "rev-vdW-DF2": -5.3, "RPBE": -7.3, "ωB97M-V on a cluster": -7.0}, "spread_in_decades": 2.5}, {"celsius": 600, "log10_per_second": {"r²SCAN+rVV10": 1.3, "CCSD(T) on a cluster": 0.1, "HSE06-D3(BJ)": 0.8, "rev-vdW-DF2": 1.7, "RPBE": 0.5, "ωB97M-V on a cluster": 0.6}, "spread_in_decades": 1.6}]}, {"of": "Backwards from the path's end over the saddle.", "rates": [{"celsius": 25, "log10_per_second": {"r²SCAN+rVV10": 7.4, "CCSD(T) on a cluster": 6.7, "HSE06-D3(BJ)": 7.4, "rev-vdW-DF2": 9.3, "RPBE": null, "ωB97M-V on a cluster": 7.6}, "spread_in_decades": 2.6}, {"celsius": 250, "log10_per_second": {"r²SCAN+rVV10": 9.6, "CCSD(T) on a cluster": 9.2, "HSE06-D3(BJ)": 9.7, "rev-vdW-DF2": 10.7, "RPBE": null, "ωB97M-V on a cluster": 9.7}, "spread_in_decades": 1.5}, {"celsius": 600, "log10_per_second": {"r²SCAN+rVV10": 10.8, "CCSD(T) on a cluster": 10.6, "HSE06-D3(BJ)": 10.8, "rev-vdW-DF2": 11.4, "RPBE": null, "ωB97M-V on a cluster": 10.9}, "spread_in_decades": 0.8}]}]}, "notes": ["Where two minima follow each other on the path, the saddle between them wasn't located. They can differ in conformation or in bonding.", "Si81–O85 parted between intermediate 1 and the path's end, along a rough scan that rose by 0.01 eV at most and stayed below the highest saddle."], "states": {"about": "All of these are r²SCAN+rVV10's, unless a key names another method. An atom's number is its place in the cell, and a bonded neighbour is any atom within about 1.3 times the sum of the covalent radii, which at a saddle can be a mere contact. Energies count from the surface before the step, with any arriving gas far away. An imaginary wavenumber is from DFT's curvature along a direction that the optimiser's model gave, so its size is roughly a lower limit. Stiff vibrations are the harmonic ones above 1300 cm⁻¹, of the atoms around the reacting bonds alone. A slab's gap and edges are those of the whole thin slab at its k-points, surface states and underside included, so they aren't the material's own. Where a molecule has no bound empty level, its LUMO is a state of its box. The dipole is the whole cell's, and is positive where its positive end is on top. Bader's charges are from VASP's smooth valence density, in basins that critic2 found, and in tests lay up to 0.23 e from those of our DFT code (about 6% of Si's, and 10% of H's). ", "in_order": [{"state": "the surface before the step", "is": "a minimum", "lengths_Å": {"Si81–O85": 1.62}, "stiff_vibrations_per_cm": [2562], "bonded_neighbours_Å": {"Si81": "O85 1.62, O57 1.62, O78 1.62, S111 2.13", "O85": "Si81 1.62, Si61 1.62"}, "bader_charges_e": {"Si81": 3.12, "O85": -1.62}, "gap_eV": {"r²SCAN+rVV10": 5.68, "HSE06-D3(BJ)": 6.45}, "band_edges_from_the_vacuum_eV": {"r²SCAN+rVV10": {"highest_filled": -7.3, "lowest_empty": -1.63}, "HSE06-D3(BJ)": {"highest_filled": -7.9, "lowest_empty": -1.45}}, "dipole_e_Å": -0.17, "angles_deg": {"Si81–O85–Si61": 142}}, {"state": "the arriving gas", "is": "a molecule of H₂O", "lengths_Å": {"O113–H114": 0.96}, "stiff_vibrations_per_cm": [1629, 3778, 3882], "bonded_neighbours_Å": {"O113": "H114 0.96, H115 0.96", "H114": "O113 0.96"}, "bader_charges_e": {"O113": -1.25, "H114": 0.62}, "homo_lumo_gap_eV": {"r²SCAN+rVV10": 7.19, "HSE06-D3(BJ)": 7.95}}, {"state": "the adsorbed complex", "is": "a minimum off the path, the lowest that was found with the gas whole, which may lie at another site", "energy_eV": -0.75, "lengths_Å": {"O113–H114": 0.96, "O113–H110": 1.79, "H115–O100": 1.8}, "stiff_vibrations_per_cm": [1650, 2557, 3430, 3831], "bonded_neighbours_Å": {"O100": "H104 0.97, Si76 1.64", "H110": "O107 0.97", "O113": "H114 0.96, H115 0.98", "H114": "O113 0.96", "H115": "O113 0.98"}, "bader_charges_e": {"O100": -1.48, "H110": 0.7, "O113": -1.32, "H114": 0.66, "H115": 0.68, "sum over the atoms from the gas": 0.03}, "gap_eV": {"r²SCAN+rVV10": 5.73, "HSE06-D3(BJ)": 6.42}, "dipole_e_Å": 0.14}, {"state": "the path's start", "is": "a minimum", "energy_eV": -0.49, "lengths_Å": {"Si81–O113": 3.37, "O85–H114": 3.19, "O113–H114": 0.97, "Si81–O85": 1.62}}, {"state": "the saddle", "is": "a saddle", "energy_eV": 1.18, "lengths_Å": {"Si81–O113": 1.82, "O85–H114": 1.05, "O113–H114": 1.44, "Si81–O85": 1.85}, "angles_deg": {"H114–O113–Si81": 77, "O85–Si81–O113": 74, "O113–H114–O85": 125, "Si81–O85–H114": 84}, "imaginary_wavenumber_per_cm": 246, "stiff_vibrations_per_cm": [2452, 2627, 3809], "bonded_neighbours_Å": {"Si81": "O78 1.63, O57 1.69, O113 1.82, O85 1.85, S111 2.16", "O85": "H114 1.05, Si61 1.66, Si81 1.85", "O113": "H115 0.96, Si81 1.82", "H114": "O85 1.05"}, "bader_charges_e": {"Si81": 3.12, "O85": -1.55, "O113": -1.41, "H114": 0.68, "sum over the atoms from the gas": -0.07}, "gap_eV": {"r²SCAN+rVV10": 5.45, "HSE06-D3(BJ)": 6.16}, "dipole_e_Å": -0.01}, {"state": "intermediate 1", "is": "a minimum", "energy_eV": 1.14, "lengths_Å": {"Si81–O113": 1.7, "O85–H114": 0.98, "O113–H114": 1.73, "Si81–O85": 2.01}}, {"state": "the path's end", "is": "a minimum", "energy_eV": 0.82, "lengths_Å": {"Si81–O113": 1.63, "O85–H114": 0.98, "O113–H114": 1.56, "Si81–O85": 3.56}, "stiff_vibrations_per_cm": [2695, 3418, 3640], "bonded_neighbours_Å": {"Si81": "O78 1.62, O57 1.62, O113 1.63, S111 2.14", "O85": "H114 0.98, Si61 1.60", "O113": "H115 0.97, Si81 1.63", "H114": "O85 0.98"}, "bader_charges_e": {"Si81": 3.09, "O85": -1.53, "O113": -1.46, "H114": 0.72, "sum over the atoms from the gas": -0.07}, "gap_eV": {"r²SCAN+rVV10": 5.67, "HSE06-D3(BJ)": 6.45}, "dipole_e_Å": -0.07}]}, "structures": {"about": "Positions in Å of the reacting groups and the atoms that hold them, with the vacuum along +z. The minima and saddles are r²SCAN+rVV10's. The slab is periodic in its plane, so two bonded atoms may be printed a cell apart.", "the path's start": "O57 5.26 11.20 11.65; Si61 7.37 14.07 11.87; O78 3.74 13.22 12.37; Si81 5.04 12.34 12.79; O85 6.31 13.35 12.85; S111 4.64 11.46 14.68; O113 3.80 14.61 14.96; H114 4.08 15.17 14.23; H115 4.22 14.98 15.74", "the saddle": "O57 5.37 11.28 11.84; Si61 7.50 14.08 11.79; O78 3.70 13.11 12.42; Si81 4.94 12.30 13.11; O85 6.46 13.32 12.85; S111 4.41 10.84 14.61; O113 4.99 13.47 14.50; H114 6.18 13.79 13.75; H115 5.14 13.08 15.36", "the path's end": "O57 4.92 10.51 11.76; Si61 7.56 14.48 11.79; O78 3.66 12.68 12.45; Si81 4.59 11.48 13.02; O85 6.59 14.42 13.06; S111 3.76 10.61 14.79; O113 5.99 12.05 13.63; H114 6.34 13.55 13.43; H115 6.74 11.44 13.50"}, "run_times": ["relaxations with the learned potential PET-MAD and D3(BJ) (112 atoms): 74 s on 8 vCPUs (Intel Xeon).", "search for the lowest product with the learned potential PET-MAD and D3(BJ) (115 atoms): 695 s on 16 vCPUs (AMD EPYC).", "search for the step's paths with the learned potential PET-MAD and D3(BJ) (115 atoms): 3,755 s on 16 vCPUs (AMD EPYC).", "starts for a second search with the learned potential PET-MAD and D3(BJ) (115 atoms): 303 s on 8 vCPUs (AMD EPYC).", "searches for saddles and their ends with a learned potential, and not DFT (115 atoms): 49 s on one shared H100.", "single points on a second search's paths with the learned potential PET-MAD and D3(BJ) (115 atoms): 148 s on 4 vCPUs (AMD EPYC).", "first guesses at the step's saddles with the learned potential PET-MAD and D3(BJ) (115 atoms): 330 s on 16 vCPUs (AMD EPYC).", "relaxations with a learned potential, and not DFT (115 atoms): 81 s on one shared H100.", "checks of the proposed structures with the learned potential PET-MAD and D3(BJ) (115 atoms): 18 s on 8 vCPUs (AMD EPYC).", "single points of a molecule or a capped cluster in HSE06-D3(BJ), ωB97M-V, r²SCAN+rVV10, in a triple-zeta basis, in PySCF, 5 runs (3 to 15 atoms): 12 to 122 s each on 8 vCPUs (AMD EPYC, Intel Xeon).", "CCSD(T) of a molecule or a capped cluster in a triple-zeta basis, with MP2 in a quadruple-zeta one, in PySCF, 2 runs (3 to 12 atoms): 6 to 138 s each on 8 vCPUs (AMD EPYC).", "CCSD(T) of a molecule or a capped cluster in a triple-zeta basis, with MP2 in a quadruple-zeta one, in PySCF, 3 runs (15 atoms): 200 to 251 s each on 16 vCPUs (AMD EPYC)."]}